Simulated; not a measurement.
{"formula": "Al8C3N4", "space_group": "R-3m", "property": "plasma frequency and Fermi velocity", "method": {"name": "r²SCAN", "program": "The DFT code and BoltzTraP2 26.3.1", "known_error": "In our tests on 28 metals, its plasma frequencies missed the measured ones by 13% in the median and were mostly too high, most of all in the magnets Fe and FeSn, at 1.7 and 2.6 times the measured."}, "notes": ["BoltzTraP2 interpolated the bands from 391 irreducible k-points. The sums over the Fermi surface are at 300 K, without spin–orbit coupling. The plasma frequency is Drude's, unscreened. All electrons are taken to have one mean free path λ, which isn't calculated. Correlations that make electrons heavier are left out."], "caution": "Some of these results are doubtful; see the notes after them.", "structure": {"cell": {"a": 3.213, "c": 55.345}, "sites": [["Al", "6c", 0, 0, 0.0627], ["Al", "6c", 0, 0, 0.1501], ["Al", "6c", 0, 0, 0.2252], ["Al", "6c", 0, 0, 0.3158], ["C", "3a", 0, 0, 0], ["C", "6c", 0, 0, 0.1901], ["N", "6c", 0, 0, 0.0958], ["N", "6c", 0, 0, 0.2826]], "relaxed_in": "r²SCAN", "starting_structure": "a measured one from the Crystallography Open Database"}, "values": {"plasma_frequency_eV": 1.99, "rms_fermi_velocity_1e5_m_per_s": 4.25, "resistivity_times_mean_free_path_1e-16_ohm_m2": 59.1, "lowest_plasma_frequency_eV": 0.05, "highest_plasma_frequency_eV": 2.43, "resistivity_times_mean_free_path_along_best_axis_1e-16_ohm_m2": 39.4, "resistivity_times_mean_free_path_along_worst_axis_1e-16_ohm_m2": null}, "ground_state": {"method": "r²SCAN", "program": "dft", "energy_above_hull_meV_per_atom": 115, "magnetic_order": "none"}, "notes_on_the_results": {"notes": ["The plasma frequency is 2.43 eV in the ab plane and 0.05 along c, with a root mean square of 1.99.", "The resistivity times λ is 39.4 × 10⁻¹⁶ Ω m² in the ab plane and over 100000 along c, with a harmonic mean of 59.1. A product of over 999 isn't given as a value, since it is only rough, and the k-mesh's noise can make it far too low.", "A plasma frequency under 0.2 eV may be mostly the k-mesh's noise."]}, "run_times": {"this_property": ["r²SCAN single point with band energies, 5 runs (15 atoms, 361 k-points): from 8 s (bands at 56 k-points) to 19 s (bands at 320 k-points) on 16 vCPUs (AMD EPYC), summing to 70 s.", "BoltzTraP2, band interpolation and Boltzmann transport, 3 runs (15 atoms, 5 bands): from 3 s (56 irreducible k-points) to 5 s (391 irreducible k-points) on 4 vCPUs (AMD EPYC), summing to 11 s.", "Together these used 19 vCPU-minutes."]}}